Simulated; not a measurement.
{"material": "amorphous Hf₀.₅Ti₀.₅O₁.₄₅N₀.₃₆ on GaN", "family": "amorphous insulators on GaN and silicon carbide", "design": {"channel": "GaN", "host": "Hf", "guest": "Ti", "share": 0.5, "nitrogen": 0.2}, "what": "one periodic stack of amorphous Hf₀.₅Ti₀.₅O₁.₄₅N₀.₃₆ and GaN(0001), with two interfaces", "formula": "Ga120Hf20Ti20H18N136O65", "method": "Quenched from the melt with the learned potential PET-MAD, and partly relaxed in r²SCAN with the channel's inner planes held. The barriers use this stack's line-up, HSE06 edges for the channel, and dielectric-dependent PBE0 edges for the vibrating glass. The channel is two mirrored halves, whose backs are capped with hydrogen and face each other across a gap.", "check_against_measurements": {"summary": "Barriers for holes were compared with 18 photoemission values from three groups, mostly of simple oxides on GaN. A change of insulator within one group's values was 0.63 eV off, against 1.03 eV for predicting no change, but among the metal oxides alone it was hardly better than predicting no change. Barriers for electrons failed the same check (1.6 eV off, no better than no change), and oxynitrides, the interface's own dipole and the other properties are unchecked.", "properties": {"barrier for holes": {"bar": "missed, with an error in a change of 0.63 eV, where 0.5 was allowed and predicting no change gives 1.03", "least_change_taken_as_resolved": "0.65 eV"}}, "failed": {"barrier for electrons": "an error in a change of 1.63 eV, against a bar of 0.50 and 1.60 for predicting no change"}}, "known_limit": "Against 12 measured cases on GaN and SiC, ten of this method's conduction edges were within about 0.8 eV, as often high as low. MgO's was about 3 eV too low, and that of an oxide of Al and Ti 1.5 eV too high. So a change in the barrier for electrons between insulators was no better than predicting none.", "caveats": ["By our own rule, a cell is partly crystallised if its cations' strongest Bragg peak is over half a perfect crystal's. Glassy ones have 0.15 to 0.4 of it, and some lie between.", "The hybrid's gaps of these glasses can miss those of real films by about 2 eV either way. Silica's is 9.9 eV against a measured 8.9 (Afanas'ev and Stesmans, 2000), and MgO's barriers on GaN are 2.3 eV for holes and 0.1 for electrons, against a measured 1.2 and 2.8 (Supardan and colleagues, 2019)."], "against_photoemission": "This very pair wasn't compared. In the check's HfO₂ on GaN, the barrier for holes is 0.31 eV above the median of 2 series of measurements (whose values span 1.3 eV). In the check's TiO₂ on GaN, the insulator's conduction edge over the channel's valence edge is 0.53 eV above one group's measured value, and the barrier for holes is 0.34 eV above one group's measured value. Nitrogen moves the valence edge, and this design may miss by another amount.", "quench_ps": 13.8, "partly_crystallised": false, "strongest_bragg_peak_of_the_cations": 0.206, "barriers_ev": {"electrons": 0.788, "holes": 0.064}, "r2scan_gap_at_one_k_point_ev": 2.219, "largest_force_left_ev_angstrom": 0.079, "structure_from_learned_potential": {"lattice_angstrom": [[9.567, 5.524, 0.0], [-9.567, 5.524, 0.0], [0.0, 0.0, 46.173]], "sites_fractional": [["Ga", 0.9937, 0.4955, 0.6052], ["Ga", 0.1618, 0.8291, 0.6067], ["Ga", 0.002, 0.9996, 0.6084], ["Ga", 0.1663, 0.3291, 0.6101], ["Ga", 0.3294, 0.6669, 0.6084], ["Ga", 0.3323, 0.164, 0.6072], ["Ga", 0.4988, 0.5021, 0.6057], ["Ga", 0.6635, 0.8339, 0.6099], ["Ga", 0.495, 1.0, 0.6079], ["Ga", 0.6649, 0.3348, 0.603], ["Ga", 0.8304, 0.6672, 0.6082], ["Ga", 0.8289, 0.1666, 0.6101], ["N", 0.1618, 0.6627, 0.5931], ["N", 0.3288, 0.9968, 0.5938], ["N", 0.1671, 0.166, 0.5939], ["N", 0.3286, 0.4986, 0.5951], ["N", 0.4964, 0.8332, 0.5945], ["N", 0.4952, 0.3327, 0.5929], ["N", 0.664, 0.6693, 0.5934], ["N", 0.8336, 0.0014, 0.5959], ["N", 0.6634, 0.1646, 0.5933], ["N", 0.8325, 0.5029, 0.5922], ["N", 0.9982, 0.8334, 0.5933], ["N", 0.9988, 0.3288, 0.5951], ["Ga", 0.1666, 0.6666, 0.5511], ["Ga", 0.3329, 0.9996, 0.5514], ["Ga", 0.1665, 0.1666, 0.5517], ["Ga", 0.3319, 0.4996, 0.5519], ["Ga", 0.4998, 0.8331, 0.552], ["Ga", 0.4986, 0.3331, 0.5506], ["Ga", 0.667, 0.6678, 0.5515], ["Ga", 0.8334, 0.0, 0.5525], ["Ga", 0.6665, 0.1653, 0.5511], ["Ga", 0.834, 0.5017, 0.5504], ["Ga", 0.9998, 0.8336, 0.5514], ["Ga", 0.0, 0.3317, 0.552], ["N", 0.0, 0.5, 0.5376], ["N", 0.1667, 0.8333, 0.5376], ["N", 0.0, 0.0, 0.5376], ["N", 0.1667, 0.3333, 0.5376], ["N", 0.3333, 0.6667, 0.5376], ["N", 0.3333, 0.1667, 0.5376], ["N", 0.5, 0.5, 0.5376], ["N", 0.6667, 0.8333, 0.5376], ["N", 0.5, 0.0, 0.5376], ["N", 0.6667, 0.3333, 0.5376], ["N", 0.8333, 0.6667, 0.5376], ["N", 0.8333, 0.1667, 0.5376], ["Ga", 0.0, 0.5, 0.4952], ["Ga", 0.1667, 0.8333, 0.4952], ["Ga", 0.0, 0.0, 0.4952], ["Ga", 0.1667, 0.3333, 0.4952], ["Ga", 0.3333, 0.6667, 0.4952], ["Ga", 0.3333, 0.1667, 0.4952], ["Ga", 0.5, 0.5, 0.4952], ["Ga", 0.6667, 0.8333, 0.4952], ["Ga", 0.5, 0.0, 0.4952], ["Ga", 0.6667, 0.3333, 0.4952], ["Ga", 0.8333, 0.6667, 0.4952], ["Ga", 0.8333, 0.1667, 0.4952], ["N", 0.1667, 0.6667, 0.4813], ["N", 0.3333, 1.0, 0.4813], ["N", 0.1667, 0.1667, 0.4813], ["N", 0.3333, 0.5, 0.4813], ["N", 0.5, 0.8333, 0.4813], ["N", 0.5, 0.3333, 0.4813], ["N", 0.6667, 0.6667, 0.4813], ["N", 0.8333, 1.0, 0.4813], ["N", 0.6667, 0.1667, 0.4813], ["N", 0.8333, 0.5, 0.4813], ["N", 0.0, 0.8333, 0.4813], ["N", 1.0, 0.3333, 0.4813], ["Ga", 0.1667, 0.6667, 0.4389], ["Ga", 0.3333, 1.0, 0.4389], ["Ga", 0.1667, 0.1667, 0.4389], ["Ga", 0.3333, 0.5, 0.4389], ["Ga", 0.5, 0.8333, 0.4389], ["Ga", 0.5, 0.3333, 0.4389], ["Ga", 0.6667, 0.6667, 0.4389], ["Ga", 0.8333, 1.0, 0.4389], ["Ga", 0.6667, 0.1667, 0.4389], ["Ga", 0.8333, 0.5, 0.4389], ["Ga", 0.0, 0.8333, 0.4389], ["Ga", 1.0, 0.3333, 0.4389], ["N", 0.0, 0.5, 0.4251], ["N", 0.1667, 0.8333, 0.4251], ["N", 0.0, 0.0, 0.4251], ["N", 0.1667, 0.3333, 0.4251], ["N", 0.3333, 0.6667, 0.4251], ["N", 0.3333, 0.1667, 0.4251], ["N", 0.5, 0.5, 0.4251], ["N", 0.6667, 0.8333, 0.4251], ["N", 0.5, 0.0, 0.4251], ["N", 0.6667, 0.3333, 0.4251], ["N", 0.8333, 0.6667, 0.4251], ["N", 0.8333, 0.1667, 0.4251], ["Ga", 0.0, 0.5, 0.3827], ["Ga", 0.1667, 0.8333, 0.3827], ["Ga", 0.0, 0.0, 0.3827], ["Ga", 0.1667, 0.3333, 0.3827], ["Ga", 0.3333, 0.6667, 0.3827], ["Ga", 0.3333, 0.1667, 0.3827], ["Ga", 0.5, 0.5, 0.3827], ["Ga", 0.6667, 0.8333, 0.3827], ["Ga", 0.5, 0.0, 0.3827], ["Ga", 0.6667, 0.3333, 0.3827], ["Ga", 0.8333, 0.6667, 0.3827], ["Ga", 0.8333, 0.1667, 0.3827], ["N", 0.1667, 0.6667, 0.3688], ["N", 0.3333, 1.0, 0.3688], ["N", 0.1667, 0.1667, 0.3688], ["N", 0.3333, 0.5, 0.3688], ["N", 0.5, 0.8333, 0.3688], ["N", 0.5, 0.3333, 0.3688], ["N", 0.6667, 0.6667, 0.3688], ["N", 0.8333, 1.0, 0.3688], ["N", 0.6667, 0.1667, 0.3688], ["N", 0.8333, 0.5, 0.3688], ["N", 0.0, 0.8333, 0.3688], ["N", 1.0, 0.3333, 0.3688], ["H", 0.3333, 1.0, 0.3467], ["H", 0.1667, 0.1667, 0.3467], ["H", 0.3333, 0.5, 0.3467], ["H", 0.5, 0.8333, 0.3467], ["H", 0.6667, 0.6667, 0.3467], ["H", 0.6667, 0.1667, 0.3467], ["H", 0.8333, 0.5, 0.3467], ["H", 0.0, 0.8333, 0.3467], ["H", 1.0, 0.3333, 0.3467], ["Ga", 0.9986, 0.504, 0.9986], ["Ga", 0.1657, 0.837, 0.9995], ["Ga", 0.9991, 0.0047, 0.0037], ["Ga", 0.1675, 0.3341, 0.9964], ["Ga", 0.3241, 0.6667, 0.9996], ["Ga", 0.3366, 0.1674, 0.0024], ["Ga", 0.4977, 0.4971, 0.9997], ["Ga", 0.6618, 0.8298, 0.0013], ["Ga", 0.4972, 0.0007, 0.0008], ["Ga", 0.6655, 0.3332, 0.9999], ["Ga", 0.8342, 0.6714, 0.0004], ["Ga", 0.8287, 0.1669, 0.0002], ["N", 0.1621, 0.669, 0.0144], ["N", 0.3316, 0.9993, 0.015], ["N", 0.1702, 0.1729, 0.0143], ["N", 0.3309, 0.5009, 0.0119], ["N", 0.4954, 0.8313, 0.0137], ["N", 0.5019, 0.3359, 0.0147], ["N", 0.6638, 0.6644, 0.0141], ["N", 0.8266, 0.9984, 0.0144], ["N", 0.6637, 0.1662, 0.0143], ["N", 0.8324, 0.5029, 0.013], ["N", 0.9991, 0.8359, 0.0146], ["N", 0.0012, 0.336, 0.012], ["Ga", 0.166, 0.6669, 0.0562], ["Ga", 0.3329, 0.9993, 0.0568], ["Ga", 0.1679, 0.1687, 0.0565], ["Ga", 0.3327, 0.4998, 0.0553], ["Ga", 0.499, 0.8328, 0.0562], ["Ga", 0.5011, 0.3342, 0.0566], ["Ga", 0.6664, 0.6661, 0.0564], ["Ga", 0.8318, 0.9998, 0.0567], ["Ga", 0.6663, 0.1666, 0.0563], ["Ga", 0.8336, 0.5004, 0.0558], ["Ga", 0.0002, 0.833, 0.0566], ["Ga", 0.0011, 0.3343, 0.0552], ["N", 0.0, 0.5, 0.0701], ["N", 0.1667, 0.8333, 0.0701], ["N", 0.0, 0.0, 0.0701], ["N", 0.1667, 0.3333, 0.0701], ["N", 0.3333, 0.6667, 0.0701], ["N", 0.3333, 0.1667, 0.0701], ["N", 0.5, 0.5, 0.0701], ["N", 0.6667, 0.8333, 0.0701], ["N", 0.5, 0.0, 0.0701], ["N", 0.6667, 0.3333, 0.0701], ["N", 0.8333, 0.6667, 0.0701], ["N", 0.8333, 0.1667, 0.0701], ["Ga", 0.0, 0.5, 0.1125], ["Ga", 0.1667, 0.8333, 0.1125], ["Ga", 0.0, 0.0, 0.1125], ["Ga", 0.1667, 0.3333, 0.1125], ["Ga", 0.3333, 0.6667, 0.1125], ["Ga", 0.3333, 0.1667, 0.1125], ["Ga", 0.5, 0.5, 0.1125], ["Ga", 0.6667, 0.8333, 0.1125], ["Ga", 0.5, 0.0, 0.1125], ["Ga", 0.6667, 0.3333, 0.1125], ["Ga", 0.8333, 0.6667, 0.1125], ["Ga", 0.8333, 0.1667, 0.1125], ["N", 0.1667, 0.6667, 0.1264], ["N", 0.3333, 1.0, 0.1264], ["N", 0.1667, 0.1667, 0.1264], ["N", 0.3333, 0.5, 0.1264], ["N", 0.5, 0.8333, 0.1264], ["N", 0.5, 0.3333, 0.1264], ["N", 0.6667, 0.6667, 0.1264], ["N", 0.8333, 1.0, 0.1264], ["N", 0.6667, 0.1667, 0.1264], ["N", 0.8333, 0.5, 0.1264], ["N", 0.0, 0.8333, 0.1264], ["N", 1.0, 0.3333, 0.1264], ["Ga", 0.1667, 0.6667, 0.1687], ["Ga", 0.3333, 1.0, 0.1687], ["Ga", 0.1667, 0.1667, 0.1687], ["Ga", 0.3333, 0.5, 0.1687], ["Ga", 0.5, 0.8333, 0.1687], ["Ga", 0.5, 0.3333, 0.1687], ["Ga", 0.6667, 0.6667, 0.1687], ["Ga", 0.8333, 1.0, 0.1687], ["Ga", 0.6667, 0.1667, 0.1687], ["Ga", 0.8333, 0.5, 0.1687], ["Ga", 0.0, 0.8333, 0.1687], ["Ga", 1.0, 0.3333, 0.1687], ["N", 0.0, 0.5, 0.1826], ["N", 0.1667, 0.8333, 0.1826], ["N", 0.0, 0.0, 0.1826], ["N", 0.1667, 0.3333, 0.1826], ["N", 0.3333, 0.6667, 0.1826], ["N", 0.3333, 0.1667, 0.1826], ["N", 0.5, 0.5, 0.1826], ["N", 0.6667, 0.8333, 0.1826], ["N", 0.5, 0.0, 0.1826], ["N", 0.6667, 0.3333, 0.1826], ["N", 0.8333, 0.6667, 0.1826], ["N", 0.8333, 0.1667, 0.1826], ["Ga", 0.0, 0.5, 0.225], ["Ga", 0.1667, 0.8333, 0.225], ["Ga", 0.0, 0.0, 0.225], ["Ga", 0.1667, 0.3333, 0.225], ["Ga", 0.3333, 0.6667, 0.225], ["Ga", 0.3333, 0.1667, 0.225], ["Ga", 0.5, 0.5, 0.225], ["Ga", 0.6667, 0.8333, 0.225], ["Ga", 0.5, 0.0, 0.225], ["Ga", 0.6667, 0.3333, 0.225], ["Ga", 0.8333, 0.6667, 0.225], ["Ga", 0.8333, 0.1667, 0.225], ["N", 0.1667, 0.6667, 0.2389], ["N", 0.3333, 1.0, 0.2389], ["N", 0.1667, 0.1667, 0.2389], ["N", 0.3333, 0.5, 0.2389], ["N", 0.5, 0.8333, 0.2389], ["N", 0.5, 0.3333, 0.2389], ["N", 0.6667, 0.6667, 0.2389], ["N", 0.8333, 1.0, 0.2389], ["N", 0.6667, 0.1667, 0.2389], ["N", 0.8333, 0.5, 0.2389], ["N", 0.0, 0.8333, 0.2389], ["N", 1.0, 0.3333, 0.2389], ["H", 0.3333, 1.0, 0.2609], ["H", 0.1667, 0.1667, 0.2609], ["H", 0.3333, 0.5, 0.2609], ["H", 0.5, 0.8333, 0.2609], ["H", 0.6667, 0.6667, 0.2609], ["H", 0.6667, 0.1667, 0.2609], ["H", 0.8333, 0.5, 0.2609], ["H", 0.0, 0.8333, 0.2609], ["H", 1.0, 0.3333, 0.2609], ["Ti", 0.0108, 0.5714, 0.8381], ["Hf", 0.5573, 0.0175, 0.8211], ["Hf", 0.2341, 0.8771, 0.8219], ["O", 0.0031, 0.0284, 0.9644], ["O", 0.001, 0.7322, 0.9114], ["Hf", 0.389, 0.0545, 0.6832], ["Ti", 0.3013, 0.2556, 0.9362], ["O", 0.6912, 0.7078, 0.9062], ["Hf", 0.6687, 0.6838, 0.6712], ["N", 0.8627, 0.83, 0.863], ["O", 0.3599, 0.1725, 0.6481], ["O", 0.088, 0.1833, 0.8101], ["O", 0.0453, 0.7023, 0.808], ["N", 0.8877, 0.0806, 0.8603], ["Ti", 0.7746, 0.914, 0.8835], ["O", 0.1614, 0.5863, 0.9042], ["O", 0.8376, 0.8276, 0.6952], ["N", 0.4139, 0.0875, 0.7326], ["O", 0.3842, 0.3558, 0.8229], ["O", 0.2321, 0.4884, 0.7967], ["O", 0.4776, 0.9791, 0.9608], ["Ti", 0.1105, 0.2768, 0.7764], ["O", 0.9812, 0.3925, 0.8441], ["O", 0.716, 0.7996, 0.7507], ["O", 0.9727, 0.4802, 0.6468], ["O", 0.0197, 0.4037, 0.7551], ["O", 0.5998, 0.2183, 0.6882], ["O", 0.7054, 0.479, 0.9107], ["O", 0.4098, 0.0834, 0.8133], ["O", 0.6447, 0.0154, 0.7814], ["O", 0.4004, 0.6424, 0.9126], ["Hf", 0.6408, 0.9939, 0.6714], ["Ti", 0.797, 0.3296, 0.6667], ["O", 0.8851, 0.3848, 0.7043], ["Ti", 0.8953, 0.2465, 0.87], ["O", 0.1889, 0.9884, 0.6945], ["Ti", 0.6754, 0.3091, 0.9232], ["Hf", 0.0274, 0.5729, 0.7314], ["O", 0.6324, 0.8903, 0.8314], ["Hf", 0.2705, 0.1625, 0.8069], ["O", 0.3607, 0.8122, 0.8023], ["Ti", 0.5761, 0.0671, 0.8851], ["O", 0.2892, 0.6557, 0.6477], ["O", 0.0506, 0.0065, 0.6483], ["O", 0.9328, 0.6455, 0.7552], ["Hf", 0.8559, 0.2459, 0.7357], ["N", 0.7941, 0.1783, 0.6511], ["Hf", 0.2107, 0.0524, 0.7418], ["N", 0.2383, 0.2256, 0.7644], ["N", 0.8821, 0.8703, 0.8022], ["O", 0.1516, 0.0041, 0.8374], ["Hf", 0.5568, 0.3087, 0.7266], ["O", 0.1485, 0.8008, 0.6471], ["O", 0.0495, 0.1235, 0.703], ["Hf", 0.0291, 0.902, 0.9362], ["Hf", 0.4849, 0.8232, 0.9374], ["Hf", 0.6885, 0.8499, 0.7936], ["N", 0.5906, 0.9124, 0.8978], ["Hf", 0.8675, 0.966, 0.7267], ["O", 0.2976, 0.6774, 0.9594], ["Ti", 0.5247, 0.3597, 0.6653], ["O", 0.8284, 0.7099, 0.9601], ["O", 0.6223, 0.7858, 0.9605], ["N", 0.1763, 0.3215, 0.9533], ["O", 0.5338, 0.6639, 0.7059], ["O", 0.3736, 0.6093, 0.8514], ["Hf", 0.5509, 0.0111, 0.7409], ["Ti", 0.5445, 0.6135, 0.7492], ["Ti", 0.1682, 0.161, 0.673], ["O", 0.1719, 0.7134, 0.8542], ["O", 0.0384, 0.3045, 0.9025], ["Ti", 0.3482, 0.0216, 0.9355], ["O", 0.6367, 0.4718, 0.6937], ["Ti", 0.9889, 0.807, 0.7783], ["N", 0.1631, 0.8553, 0.9585], ["O", 0.0029, 0.9107, 0.743], ["O", 0.0302, 0.6814, 0.6946], ["Ti", 0.1364, 0.6836, 0.9368], ["O", 0.4193, 0.9332, 0.857], ["N", 0.8319, 0.6923, 0.6478], ["O", 0.8606, 0.5556, 0.8543], ["O", 0.3245, 0.8526, 0.915], ["O", 0.5122, 0.5008, 0.6469], ["N", 0.5017, 0.1514, 0.9108], ["O", 0.6732, 0.3616, 0.6429], ["O", 0.5093, 0.4885, 0.9589], ["Ti", 0.2251, 0.4569, 0.9187], ["O", 0.0157, 0.5438, 0.9589], ["Ti", 0.1293, 0.6282, 0.6643], ["O", 0.3839, 0.2577, 0.6965], ["Hf", 0.8308, 0.6537, 0.8869], ["O", 0.6821, 0.2421, 0.748], ["N", 0.207, 0.0747, 0.921], ["Ti", 0.3281, 0.6689, 0.7763], ["O", 0.379, 0.1787, 0.963], ["O", 0.2189, 0.6918, 0.7483], ["N", 0.5121, 0.6494, 0.7906], ["O", 0.6823, 0.1556, 0.8503], ["O", 0.4853, 0.0039, 0.6484], ["Hf", 0.9701, 0.1632, 0.9368], ["Hf", 0.3441, 0.7331, 0.8786], ["O", 0.4463, 0.9015, 0.699], ["Ti", 0.9643, 0.9764, 0.8368], ["N", 0.6475, 0.8374, 0.651], ["Hf", 0.9963, 0.821, 0.6724], ["O", 0.4744, 0.8075, 0.7495], ["O", 0.1727, 0.2916, 0.6497], ["O", 0.8307, 0.1632, 0.9606], ["O", 0.5643, 0.4627, 0.7507], ["N", 0.1823, 0.9503, 0.7815], ["O", 0.894, 0.9785, 0.9154], ["O", 0.9427, 0.1386, 0.7565], ["N", 0.7275, 0.0452, 0.7151], ["O", 0.322, 0.3764, 0.9063], ["Hf", 0.3689, 0.6895, 0.7131], ["O", 0.6847, 0.3257, 0.9609], ["Ti", 0.6566, 0.6449, 0.9431], ["Ti", 0.3854, 0.5191, 0.8199], ["O", 0.3502, 0.5483, 0.7445], ["O", 0.7654, 0.2271, 0.901], ["O", 0.1754, 0.5669, 0.6982]]}, "structure_after_r2scan": {"lattice_angstrom": [[9.567, 5.524, 0.0], [-9.567, 5.524, 0.0], [0.0, 0.0, 46.173]], "sites_fractional": [["Ga", 0.9976, 0.4938, 0.6056], ["Ga", 0.1659, 0.8265, 0.6068], ["Ga", 0.0068, 0.9974, 0.6085], ["Ga", 0.1704, 0.3268, 0.6104], ["Ga", 0.3333, 0.6649, 0.6078], ["Ga", 0.3365, 0.1621, 0.6079], ["Ga", 0.5027, 0.5001, 0.6065], ["Ga", 0.6673, 0.8323, 0.6099], ["Ga", 0.4991, 0.9976, 0.6083], ["Ga", 0.6688, 0.3325, 0.6035], ["Ga", 0.8352, 0.6655, 0.6085], ["Ga", 0.833, 0.1649, 0.61], ["N", 0.1652, 0.6606, 0.5929], ["N", 0.3328, 0.9951, 0.5941], ["N", 0.1712, 0.1642, 0.594], ["N", 0.3329, 0.4963, 0.5951], ["N", 0.5003, 0.8317, 0.5944], ["N", 0.4992, 0.3313, 0.5932], ["N", 0.6676, 0.6672, 0.5937], ["N", 0.838, 0.9998, 0.5959], ["N", 0.6667, 0.1625, 0.5934], ["N", 0.8358, 0.5004, 0.5923], ["N", 0.0026, 0.8318, 0.5933], ["N", 0.0031, 0.3276, 0.5951], ["Ga", 0.1666, 0.6662, 0.5511], ["Ga", 0.3334, 0.9994, 0.5516], ["Ga", 0.1671, 0.1664, 0.5519], ["Ga", 0.3326, 0.4991, 0.5521], ["Ga", 0.5004, 0.8332, 0.552], ["Ga", 0.4991, 0.333, 0.551], ["Ga", 0.6673, 0.6676, 0.5517], ["Ga", 0.8341, 0.9999, 0.5527], ["Ga", 0.6668, 0.1651, 0.5513], ["Ga", 0.8344, 0.5015, 0.5507], ["Ga", 0.0002, 0.8334, 0.5515], ["Ga", 0.0005, 0.3317, 0.5521], ["N", 0.0, 0.5, 0.5376], ["N", 0.1667, 0.8333, 0.5376], ["N", 0.0, 0.0, 0.5376], ["N", 0.1667, 0.3333, 0.5376], ["N", 0.3333, 0.6667, 0.5376], ["N", 0.3333, 0.1667, 0.5376], ["N", 0.5, 0.5, 0.5376], ["N", 0.6667, 0.8333, 0.5376], ["N", 0.5, 0.0, 0.5376], ["N", 0.6667, 0.3333, 0.5376], ["N", 0.8333, 0.6667, 0.5376], ["N", 0.8333, 0.1667, 0.5376], ["Ga", 0.0, 0.5, 0.4952], ["Ga", 0.1667, 0.8333, 0.4952], ["Ga", 0.0, 0.0, 0.4952], ["Ga", 0.1667, 0.3333, 0.4952], ["Ga", 0.3333, 0.6667, 0.4952], ["Ga", 0.3333, 0.1667, 0.4952], ["Ga", 0.5, 0.5, 0.4952], ["Ga", 0.6667, 0.8333, 0.4952], ["Ga", 0.5, 0.0, 0.4952], ["Ga", 0.6667, 0.3333, 0.4952], ["Ga", 0.8333, 0.6667, 0.4952], ["Ga", 0.8333, 0.1667, 0.4952], ["N", 0.1667, 0.6667, 0.4813], ["N", 0.3333, 1.0, 0.4813], ["N", 0.1667, 0.1667, 0.4813], ["N", 0.3333, 0.5, 0.4813], ["N", 0.5, 0.8333, 0.4813], ["N", 0.5, 0.3333, 0.4813], ["N", 0.6667, 0.6667, 0.4813], ["N", 0.8333, 1.0, 0.4813], ["N", 0.6667, 0.1667, 0.4813], ["N", 0.8333, 0.5, 0.4813], ["N", 0.0, 0.8333, 0.4813], ["N", 1.0, 0.3333, 0.4813], ["Ga", 0.1667, 0.6667, 0.4389], ["Ga", 0.3333, 1.0, 0.4389], ["Ga", 0.1667, 0.1667, 0.4389], ["Ga", 0.3333, 0.5, 0.4389], ["Ga", 0.5, 0.8333, 0.4389], ["Ga", 0.5, 0.3333, 0.4389], ["Ga", 0.6667, 0.6667, 0.4389], ["Ga", 0.8333, 1.0, 0.4389], ["Ga", 0.6667, 0.1667, 0.4389], ["Ga", 0.8333, 0.5, 0.4389], ["Ga", 0.0, 0.8333, 0.4389], ["Ga", 1.0, 0.3333, 0.4389], ["N", 0.0, 0.5, 0.4251], ["N", 0.1667, 0.8333, 0.4251], ["N", 0.0, 0.0, 0.4251], ["N", 0.1667, 0.3333, 0.4251], ["N", 0.3333, 0.6667, 0.4251], ["N", 0.3333, 0.1667, 0.4251], ["N", 0.5, 0.5, 0.4251], ["N", 0.6667, 0.8333, 0.4251], ["N", 0.5, 0.0, 0.4251], ["N", 0.6667, 0.3333, 0.4251], ["N", 0.8333, 0.6667, 0.4251], ["N", 0.8333, 0.1667, 0.4251], ["Ga", 0.0, 0.5, 0.3827], ["Ga", 0.1667, 0.8333, 0.3827], ["Ga", 0.0, 0.0, 0.3827], ["Ga", 0.1667, 0.3333, 0.3827], ["Ga", 0.3333, 0.6667, 0.3827], ["Ga", 0.3333, 0.1667, 0.3827], ["Ga", 0.5, 0.5, 0.3827], ["Ga", 0.6667, 0.8333, 0.3827], ["Ga", 0.5, 0.0, 0.3827], ["Ga", 0.6667, 0.3333, 0.3827], ["Ga", 0.8333, 0.6667, 0.3827], ["Ga", 0.8333, 0.1667, 0.3827], ["N", 0.1667, 0.6667, 0.3688], ["N", 0.3333, 1.0, 0.3688], ["N", 0.1667, 0.1667, 0.3688], ["N", 0.3333, 0.5, 0.3688], ["N", 0.5, 0.8333, 0.3688], ["N", 0.5, 0.3333, 0.3688], ["N", 0.6667, 0.6667, 0.3688], ["N", 0.8333, 1.0, 0.3688], ["N", 0.6667, 0.1667, 0.3688], ["N", 0.8333, 0.5, 0.3688], ["N", 0.0, 0.8333, 0.3688], ["N", 1.0, 0.3333, 0.3688], ["H", 0.3333, 1.0, 0.3467], ["H", 0.1667, 0.1667, 0.3467], ["H", 0.3333, 0.5, 0.3467], ["H", 0.5, 0.8333, 0.3467], ["H", 0.6667, 0.6667, 0.3467], ["H", 0.6667, 0.1667, 0.3467], ["H", 0.8333, 0.5, 0.3467], ["H", 0.0, 0.8333, 0.3467], ["H", 1.0, 0.3333, 0.3467], ["Ga", 0.999, 0.505, 0.9989], ["Ga", 0.1666, 0.8368, 0.9983], ["Ga", 0.0048, 0.0086, 0.0001], ["Ga", 0.1639, 0.3351, 0.9959], ["Ga", 0.3246, 0.6669, 0.0004], ["Ga", 0.3374, 0.1682, 0.0019], ["Ga", 0.5, 0.5002, 0.0011], ["Ga", 0.6633, 0.8327, 0.0017], ["Ga", 0.496, 0.9995, 0.0011], ["Ga", 0.6652, 0.335, 0.0001], ["Ga", 0.8353, 0.6741, 0.0001], ["Ga", 0.8283, 0.1716, 0.9991], ["N", 0.1622, 0.6699, 0.0145], ["N", 0.331, 0.9999, 0.0148], ["N", 0.1707, 0.1743, 0.0135], ["N", 0.3301, 0.5003, 0.0123], ["N", 0.4964, 0.8316, 0.0144], ["N", 0.501, 0.3357, 0.0148], ["N", 0.6668, 0.6686, 0.0147], ["N", 0.8328, 0.0037, 0.0123], ["N", 0.6633, 0.1668, 0.0143], ["N", 0.8327, 0.5049, 0.013], ["N", 0.0012, 0.8401, 0.0136], ["N", 0.9992, 0.3365, 0.0123], ["Ga", 0.1658, 0.6674, 0.0562], ["Ga", 0.3325, 0.9992, 0.0565], ["Ga", 0.1675, 0.1686, 0.0559], ["Ga", 0.332, 0.4994, 0.0553], ["Ga", 0.499, 0.8328, 0.0564], ["Ga", 0.5005, 0.3336, 0.0566], ["Ga", 0.667, 0.6667, 0.0566], ["Ga", 0.8336, 0.0009, 0.0557], ["Ga", 0.6663, 0.1666, 0.0562], ["Ga", 0.8337, 0.5009, 0.0557], ["Ga", 0.0007, 0.8343, 0.0559], ["Ga", 0.0007, 0.3343, 0.0552], ["N", 0.0, 0.5, 0.0701], ["N", 0.1667, 0.8333, 0.0701], ["N", 0.0, 0.0, 0.0701], ["N", 0.1667, 0.3333, 0.0701], ["N", 0.3333, 0.6667, 0.0701], ["N", 0.3333, 0.1667, 0.0701], ["N", 0.5, 0.5, 0.0701], ["N", 0.6667, 0.8333, 0.0701], ["N", 0.5, 0.0, 0.0701], ["N", 0.6667, 0.3333, 0.0701], ["N", 0.8333, 0.6667, 0.0701], ["N", 0.8333, 0.1667, 0.0701], ["Ga", 0.0, 0.5, 0.1125], ["Ga", 0.1667, 0.8333, 0.1125], ["Ga", 0.0, 0.0, 0.1125], ["Ga", 0.1667, 0.3333, 0.1125], ["Ga", 0.3333, 0.6667, 0.1125], ["Ga", 0.3333, 0.1667, 0.1125], ["Ga", 0.5, 0.5, 0.1125], ["Ga", 0.6667, 0.8333, 0.1125], ["Ga", 0.5, 0.0, 0.1125], ["Ga", 0.6667, 0.3333, 0.1125], ["Ga", 0.8333, 0.6667, 0.1125], ["Ga", 0.8333, 0.1667, 0.1125], ["N", 0.1667, 0.6667, 0.1264], ["N", 0.3333, 1.0, 0.1264], ["N", 0.1667, 0.1667, 0.1264], ["N", 0.3333, 0.5, 0.1264], ["N", 0.5, 0.8333, 0.1264], ["N", 0.5, 0.3333, 0.1264], ["N", 0.6667, 0.6667, 0.1264], ["N", 0.8333, 1.0, 0.1264], ["N", 0.6667, 0.1667, 0.1264], ["N", 0.8333, 0.5, 0.1264], ["N", 0.0, 0.8333, 0.1264], ["N", 1.0, 0.3333, 0.1264], ["Ga", 0.1667, 0.6667, 0.1687], ["Ga", 0.3333, 1.0, 0.1687], ["Ga", 0.1667, 0.1667, 0.1687], ["Ga", 0.3333, 0.5, 0.1687], ["Ga", 0.5, 0.8333, 0.1687], ["Ga", 0.5, 0.3333, 0.1687], ["Ga", 0.6667, 0.6667, 0.1687], ["Ga", 0.8333, 1.0, 0.1687], ["Ga", 0.6667, 0.1667, 0.1687], ["Ga", 0.8333, 0.5, 0.1687], ["Ga", 0.0, 0.8333, 0.1687], ["Ga", 1.0, 0.3333, 0.1687], ["N", 0.0, 0.5, 0.1826], ["N", 0.1667, 0.8333, 0.1826], ["N", 0.0, 0.0, 0.1826], ["N", 0.1667, 0.3333, 0.1826], ["N", 0.3333, 0.6667, 0.1826], ["N", 0.3333, 0.1667, 0.1826], ["N", 0.5, 0.5, 0.1826], ["N", 0.6667, 0.8333, 0.1826], ["N", 0.5, 0.0, 0.1826], ["N", 0.6667, 0.3333, 0.1826], ["N", 0.8333, 0.6667, 0.1826], ["N", 0.8333, 0.1667, 0.1826], ["Ga", 0.0, 0.5, 0.225], ["Ga", 0.1667, 0.8333, 0.225], ["Ga", 0.0, 0.0, 0.225], ["Ga", 0.1667, 0.3333, 0.225], ["Ga", 0.3333, 0.6667, 0.225], ["Ga", 0.3333, 0.1667, 0.225], ["Ga", 0.5, 0.5, 0.225], ["Ga", 0.6667, 0.8333, 0.225], ["Ga", 0.5, 0.0, 0.225], ["Ga", 0.6667, 0.3333, 0.225], ["Ga", 0.8333, 0.6667, 0.225], ["Ga", 0.8333, 0.1667, 0.225], ["N", 0.1667, 0.6667, 0.2389], ["N", 0.3333, 1.0, 0.2389], ["N", 0.1667, 0.1667, 0.2389], ["N", 0.3333, 0.5, 0.2389], ["N", 0.5, 0.8333, 0.2389], ["N", 0.5, 0.3333, 0.2389], ["N", 0.6667, 0.6667, 0.2389], ["N", 0.8333, 1.0, 0.2389], ["N", 0.6667, 0.1667, 0.2389], ["N", 0.8333, 0.5, 0.2389], ["N", 0.0, 0.8333, 0.2389], ["N", 1.0, 0.3333, 0.2389], ["H", 0.3333, 1.0, 0.2609], ["H", 0.1667, 0.1667, 0.2609], ["H", 0.3333, 0.5, 0.2609], ["H", 0.5, 0.8333, 0.2609], ["H", 0.6667, 0.6667, 0.2609], ["H", 0.6667, 0.1667, 0.2609], ["H", 0.8333, 0.5, 0.2609], ["H", 0.0, 0.8333, 0.2609], ["H", 1.0, 0.3333, 0.2609], ["Ti", 0.0252, 0.5545, 0.8363], ["Hf", 0.5732, 0.0025, 0.8214], ["Hf", 0.2521, 0.8594, 0.8225], ["O", 0.0354, 0.0457, 0.9597], ["O", 0.0023, 0.708, 0.9116], ["Hf", 0.4016, 0.0491, 0.6836], ["Ti", 0.246, 0.2009, 0.9382], ["O", 0.6873, 0.6444, 0.9062], ["Hf", 0.6814, 0.6831, 0.671], ["N", 0.8751, 0.8093, 0.8657], ["O", 0.3676, 0.1689, 0.6484], ["O", 0.1077, 0.1662, 0.8114], ["O", 0.0678, 0.6891, 0.8067], ["N", 0.9068, 0.0585, 0.8587], ["Ti", 0.7798, 0.8943, 0.8802], ["O", 0.1693, 0.5714, 0.9053], ["O", 0.8496, 0.8201, 0.6957], ["N", 0.4301, 0.0802, 0.7322], ["O", 0.4055, 0.3435, 0.8233], ["O", 0.2498, 0.4739, 0.7968], ["O", 0.4706, 0.9673, 0.962], ["Ti", 0.1286, 0.261, 0.7781], ["O", 0.9901, 0.3728, 0.8424], ["O", 0.732, 0.7905, 0.7518], ["O", 0.981, 0.4778, 0.6469], ["O", 0.031, 0.3994, 0.7555], ["O", 0.6167, 0.2081, 0.6885], ["O", 0.7661, 0.4187, 0.9055], ["O", 0.4295, 0.0695, 0.8136], ["O", 0.6628, 0.0029, 0.7824], ["O", 0.4057, 0.6226, 0.9158], ["Hf", 0.6533, 0.9915, 0.6721], ["Ti", 0.8055, 0.3242, 0.6673], ["O", 0.8978, 0.3771, 0.7047], ["Ti", 0.9032, 0.2208, 0.8672], ["O", 0.2014, 0.9847, 0.6945], ["Ti", 0.7053, 0.2672, 0.9285], ["Hf", 0.0452, 0.565, 0.7312], ["O", 0.6521, 0.8761, 0.8332], ["Hf", 0.2905, 0.1484, 0.8082], ["O", 0.3825, 0.8, 0.8026], ["Ti", 0.5857, 0.0387, 0.8855], ["O", 0.2971, 0.6506, 0.6469], ["O", 0.06, 0.001, 0.6479], ["O", 0.9497, 0.6379, 0.7547], ["Hf", 0.8717, 0.2392, 0.7364], ["N", 0.8052, 0.1752, 0.6511], ["Hf", 0.228, 0.0425, 0.7428], ["N", 0.2594, 0.2157, 0.7658], ["N", 0.8998, 0.8535, 0.8034], ["O", 0.1734, 0.9861, 0.8387], ["Hf", 0.5746, 0.3, 0.7269], ["O", 0.1569, 0.7957, 0.6469], ["O", 0.0577, 0.1156, 0.7024], ["Hf", 0.0219, 0.882, 0.9327], ["Hf", 0.4781, 0.8122, 0.9384], ["Hf", 0.7064, 0.8366, 0.7948], ["N", 0.5831, 0.8756, 0.8975], ["Hf", 0.8829, 0.9581, 0.7274], ["O", 0.2969, 0.6712, 0.9607], ["Ti", 0.5343, 0.3567, 0.6659], ["O", 0.833, 0.717, 0.9602], ["O", 0.6305, 0.801, 0.9611], ["N", 0.1506, 0.3166, 0.9535], ["O", 0.5505, 0.6572, 0.7062], ["O", 0.3891, 0.5906, 0.8522], ["Hf", 0.5662, 0.0012, 0.7417], ["Ti", 0.5609, 0.6042, 0.7493], ["Ti", 0.1766, 0.1542, 0.6725], ["O", 0.1855, 0.6922, 0.8537], ["O", 0.0501, 0.2885, 0.8999], ["Ti", 0.345, 0.0038, 0.9335], ["O", 0.6525, 0.463, 0.6937], ["Ti", 0.0077, 0.7956, 0.7783], ["N", 0.16, 0.8445, 0.9574], ["O", 0.0192, 0.9039, 0.7437], ["O", 0.0451, 0.6774, 0.6947], ["Ti", 0.1349, 0.6678, 0.9365], ["O", 0.4316, 0.9139, 0.8568], ["N", 0.8436, 0.688, 0.6481], ["O", 0.8761, 0.5477, 0.8506], ["O", 0.3237, 0.8371, 0.9146], ["O", 0.5225, 0.4995, 0.6475], ["N", 0.5277, 0.1237, 0.9132], ["O", 0.6797, 0.3537, 0.6432], ["O", 0.5283, 0.5045, 0.9616], ["Ti", 0.227, 0.437, 0.9198], ["O", 0.0125, 0.5318, 0.9592], ["Ti", 0.1396, 0.6234, 0.6644], ["O", 0.4024, 0.2523, 0.6971], ["Hf", 0.8319, 0.6075, 0.8877], ["O", 0.6958, 0.2306, 0.7487], ["N", 0.2054, 0.0414, 0.9161], ["Ti", 0.3452, 0.6559, 0.7764], ["O", 0.3582, 0.1641, 0.9616], ["O", 0.2374, 0.6818, 0.7481], ["N", 0.5282, 0.6375, 0.7912], ["O", 0.7012, 0.1397, 0.8514], ["O", 0.4951, 0.9983, 0.6487], ["Hf", 0.9432, 0.1534, 0.9326], ["Hf", 0.3562, 0.7119, 0.8792], ["O", 0.4612, 0.8948, 0.6997], ["Ti", 0.9855, 0.9527, 0.838], ["N", 0.6576, 0.8352, 0.651], ["Hf", 0.0089, 0.816, 0.673], ["O", 0.4913, 0.7972, 0.7499], ["O", 0.1815, 0.2874, 0.6496], ["O", 0.8183, 0.1789, 0.9589], ["O", 0.5804, 0.4536, 0.7508], ["N", 0.2021, 0.9383, 0.7816], ["O", 0.8768, 0.9554, 0.9165], ["O", 0.9614, 0.1322, 0.7571], ["N", 0.7415, 0.0366, 0.7158], ["O", 0.3195, 0.3429, 0.9119], ["Hf", 0.3849, 0.6828, 0.7134], ["O", 0.6687, 0.3244, 0.9612], ["Ti", 0.6569, 0.6554, 0.9439], ["Ti", 0.4022, 0.5041, 0.82], ["O", 0.3676, 0.5395, 0.7445], ["O", 0.7879, 0.1654, 0.9031], ["O", 0.1911, 0.5628, 0.6978]]}, "definitions": "The barrier for holes is the channel's valence edge less the insulator's, and that for electrons is the insulator's conduction edge less the channel's. By our own rule, the glass's valence edge passes over one filled level for every 20 anions, which in oxides usually puts it 0.2 to 0.7 eV under the highest, and with nitrogen can put it further. Its conduction edge passes over up to as many empty levels that are spread over fewer than ten atoms.", "run_times": ["r²SCAN and HSE06 on the channel's crystal (4 atoms): 11 s on 16 vCPUs (Intel Xeon).", "melt, quench and vibrations of the glass with PET-MAD, 6 runs (107 atoms): 1,925 to 3,617 s each on 4 vCPUs (AMD EPYC).", "r²SCAN relaxation of the glass in the DFT code, 6 runs (107 atoms): 217 to 420 s each on 16 vCPUs (AMD EPYC).", "levels of the glass in the DFT code, once with HSE06 and twice with dielectric-dependent PBE0, 6 runs (107 atoms): 442 to 1,060 s each on 16 vCPUs (AMD EPYC, Intel Xeon).", "melt and quench of the insulator on the channel with PET-MAD, 10 runs (289 atoms): 718 to 3,308 s each on 16 vCPUs (AMD EPYC, Intel Xeon).", "r²SCAN relaxation of the stack in the DFT code, 10 runs (379 atoms): 534 to 1,065 s each on 16 vCPUs (AMD EPYC, Intel Xeon)."]}